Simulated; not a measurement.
{"formula": "Y3GaAl3", "space_group": "Imm2", "property": "orbital make-up of the electronic states", "method": {"name": "r²SCAN, with Löwdin's projections of the states", "program": "our DFT code", "known_error": "In our tests on 61 crystals, our DFT code and VASP agreed within 0.05 eV on a centre and 1 point on a share nine times in ten, but another choice of orbitals often changes a share by 10 to 60% of itself, and typically moves a centre by 0.1 eV, or by 0.3 for an early metal's d and 0.7 for a metal's p."}, "notes": ["Our DFT code projects the states on free atoms' orbitals, made orthogonal by Löwdin's method, and our own script averages over energy, so counts and shares are approximate.", "A shell's centre is the mean energy of the middle 80% of its filled states, over all its element's atoms, and its marks are the means around their 10% and 90% points. Its count includes its share of the bonds, so a formally empty shell has one too.", "Energies are from the Fermi level, and states are counted down to −17 eV. A shell may have gaps between its marks, so its centre is a mean and needn't be a level. Weight in a distant band can pull a mark far out, and the centre too.", "Densities of states are of both spins, and are converged to about 5%, except beside narrow peaks and in dips. Those at the Fermi level are averaged over about 0.1 eV, so beside a steep edge they take in its tail.", "The rest of the states lies in shells that aren't named, such as most elements' outer s, or in no orbital, as between the atoms. Most metals' empty p shells aren't projected on, so their neighbours' counts and shares take in part of that weight.", "The d shell of Y is wide enough to take in part of the neighbours' states, so its weight in the filled states and at the Fermi level can be too high.", "The remaining notes are on the crystal's structure and ground state.", "r²SCAN can give a metal moments that are too large, or that the real one lacks, and can choose the wrong order."], "caution": "The crystal's structure or ground state is in some doubt; see the notes after the results.", "structure": {"cell": {"a": 3.79, "b": 4.386, "c": 19.304}, "sites": [["Y", "2a", 0, 0, 0], ["Y", "2a", 0, 0, 0.3841], ["Y", "2b", 0, 0.5, 0.1902], ["Ga", "2b", 0, 0.5, 0.6255], ["Al", "2a", 0, 0, 0.5528], ["Al", "2a", 0, 0, 0.8302], ["Al", "2b", 0, 0.5, 0.7563]], "relaxed_in": "r²SCAN", "starting_structure": "a calculated one from the Alexandria database"}, "values": {"filled_shells": {"Y 4d": {"electrons_per_atom": 2.1, "centre_eV": -1.66, "lower_mark_eV": -5.2, "upper_mark_eV": -0.2}, "Ga 4s": {"electrons_per_atom": 1.0, "centre_eV": -7.01, "lower_mark_eV": -8.5, "upper_mark_eV": -3.4}, "Ga 4p": {"electrons_per_atom": 2.3, "centre_eV": -2.7, "lower_mark_eV": -5.9, "upper_mark_eV": -0.7}, "Al 3p": {"electrons_per_atom": 2.3, "centre_eV": -2.33, "lower_mark_eV": -5.9, "upper_mark_eV": -0.7}}, "states_at_the_fermi_level_per_eV_per_atom": 0.49, "mean_states_per_eV_per_atom_in_ranges_from_the_fermi_level": {"−1.5 to 0 eV": 0.67, "−0.3 to 0 eV": 0.57, "0 to 0.3 eV": 0.48, "0 to 1.5 eV": 0.5}, "shares_at_the_fermi_level_percent": {"Y 4d": 66, "Al 3p": 21, "Ga 4p": 7, "the rest": 6}, "states_at_the_fermi_level_per_eV_per_atom_of_its_element": {"Y 4d": 0.75, "Ga 4s": 0.013, "Ga 4p": 0.26, "Al 3p": 0.24}}, "ground_state": {"method": "r²SCAN", "program": "our DFT code", "energy_above_hull_meV_per_atom": 57, "magnetic_order": "ferromagnetic", "kind_of_order_is_decided_in_this_method": false}, "notes_on_the_results": {"notes": ["Within 1.5 eV of the Fermi level the density of states, per eV and atom and averaged over about 0.1 eV, is highest (0.93) at −1.45 eV. It stays above half of that from −2.43 to +0.93 eV, which reaches beyond those 1.5 eV. Within 1.5 eV of the Fermi level it is lowest (0.28) at the upper end of that range.", "The remaining notes are on the crystal's structure and ground state.", "The magnetic order is undecided, since the lowest states are too close to rank with confidence."]}, "run_times": {"this_property": ["Our DFT code, r²SCAN single point with density of states (7 atoms, 10×10×10 k-mesh, 18×18×18 k-mesh for the density of states, spin-polarised): 2.8 min on 16 vCPUs (AMD EPYC)."]}}